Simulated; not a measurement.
{"formula": "C7H9NO", "space_group": "P2_1/c", "property": "band gap", "method": {"name": "HSE06, without phonons or spin–orbit coupling, but for the values that name the coupling", "program": "dft", "known_error": "In our tests on crystals of molecules or rare-gas atoms, HSE06's gap was 2 to 4.6 eV narrower than our G₀W₀'s and 3.8 narrower than one measured band gap, though 0.3 above one edge of absorption."}, "structure": {"cell": {"a": 4.403, "b": 10.318, "c": 14.142, "beta": 92.68}, "sites": [["C", "4e", 0.0289, 0.1745, 0.4419], ["C", "4e", 0.0738, 0.6173, 0.2299], ["C", "4e", 0.1271, 0.697, 0.1531], ["C", "4e", 0.2172, 0.6385, 0.3186], ["C", "4e", 0.329, 0.6991, 0.6666], ["C", "4e", 0.4184, 0.742, 0.3304], ["C", "4e", 0.4726, 0.6768, 0.7548], ["H", "4e", -0.0334, 0.5071, 0.3906], ["H", "4e", 0.0872, 0.0379, 0.2793], ["H", "4e", 0.1348, 0.6565, 0.0037], ["H", "4e", 0.1619, 0.2593, 0.4647], ["H", "4e", 0.183, 0.0918, 0.4398], ["H", "4e", 0.2085, 0.5945, 0.4587], ["H", "4e", 0.3713, 0.096, 0.7356], ["H", "4e", 0.4454, 0.0596, 0.8971], ["H", "4e", 0.4657, 0.2412, 0.6013], ["O", "4e", 0.3736, 0.6198, 0.5909], ["N", "4e", 0.1731, 0.5517, 0.3942]], "relaxed_in": "r²SCAN+rVV10", "starting_structure": "a measured one from the Crystallography Open Database"}, "values": {"band_gap_eV": 4.05, "gap_type": "direct", "valence_top_at": "Γ", "conduction_bottom_at": "Γ", "least_direct_gap_eV": 4.05, "band_gap_with_spin_orbit_eV": 4.05}, "ground_state": {"method": "r²SCAN+rVV10", "program": "dft", "energy_above_hull_meV_per_atom": 129, "band_gap_eV": 3.25, "magnetic_order": "none"}, "notes_on_the_results": {"notes": ["Spin–orbit coupling doesn't change the gap in r²SCAN on this structure, and so is taken not to change HSE06's."]}, "run_times": {"this_property": ["HSE06 single point with band energies (72 atoms, 10 k-points, bands at 6 k-points): 40 s on 16 vCPUs (Intel Xeon).", "r²SCAN single point, 2 runs (72 atoms): 15 s (16 k-points) and 23 s (72 k-points) on 16 vCPUs (Intel Xeon).", "r²SCAN single point with band energies, 2 runs (72 atoms, 16 k-points): 8 s (bands at 5 k-points) and 49 s (bands at 54 k-points) on 16 vCPUs (Intel Xeon).", "r²SCAN+SOC single point with band energies (72 atoms, 16 k-points, with a search for the band edges over many further k-points): 45 s on 16 vCPUs (Intel Xeon).", "Together these used 48 vCPU-minutes.", "Of these, the runs added for a study of the band edges with spin–orbit coupling (methods run: r²SCAN, r²SCAN+SOC) used 37 vCPU-minutes.", "A calculation may also rest on runs that weren't added for it."]}}